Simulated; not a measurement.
{"formula": "ZrFeP", "space_group": "Pnma", "property": "thermal expansion", "method": {"name": "the quasi-harmonic approximation to first order (Grüneisen's relation), by finite displacements in r²SCAN", "program": "The DFT code for the forces and stresses, with our own scripts for the phonons and their sums", "known_error": "In our test of r²SCAN on 24 metals, mostly elements, the mean coefficient near 300 K was typically 10% from the measured one, and nine in ten were within 27%, while along an axis r²SCAN and PBEsol differed by up to 7 × 10⁻⁶/K in seven metals, and by 17 in a layered one."}, "notes": ["The phonons are frozen waves at 2 special wavevectors, in supercells of up to 24 atoms, with the crystal pulled and pushed by up to 0.8%.", "The modes and the stiffness are kept as at 0 K, so above 300 K a real crystal's coefficient usually rises further than these do.", "The full quasi-harmonic approximation, which lets the crystal soften as it swells and here, as a simplification, takes each frequency as a straight line in the strain, is no surer than the first order.", "In our test, a finer set of wavevectors typically moved the Grüneisen parameter of a group of modes by under 0.1, but by up to 0.4, and its mean frequency by up to 6%.", "The listed modes are at the volume of 0 K, and their Grüneisen parameters are for pressure from all sides. A single mode's is less sure than a group's, above all at a low frequency.", "In a metal the axes are much less sure than their mean.", "Left out are defects, melting and other changes of phase, and any anharmonicity beyond the modes' shift with strain.", "The spins are held in their order of 0 K at every temperature, so the change of volume as that order is lost, as in Invar, is left out too, as is their heat capacity.", "Heat's excitation of an ion's low-lying d or f levels isn't calculated, so where such levels are unequally filled the axes can be far off.", "In our test of r²SCAN on magnetic metals, the mean coefficient was 1% too high for Fe, 18% too high for Co, 19% too low for Ni (against values from memory), and 2.4 times the measured one for Cr, which is near its Néel point.", "A mean coefficient is over the directions, and at one temperature unless a range is named. The bulk moduli are Reuss's bound. Those at 0 and 300 K are the static lattice's at those temperatures' volumes, so they have only the softening that comes from swelling. The modes are grouped by frequency, and their Grüneisen parameters are weighted by heat capacity. Those, the thermal pressures and any compliances are at the volume of 0 K with zero-point motion, and the mean coefficient is the thermal pressure over three times the modulus there.", "Wavevectors q are in the reciprocal axes of the conventional cell.", "The remaining notes are on the crystal's structure and ground state.", "r²SCAN puts the magnetic metals Cr, Fe and Co too low in energy beside many of their compounds, so one that has been made can seem unstable, most of all where that element is among its competing phases.", "r²SCAN can give a metal moments that are too large, or that the real one lacks, and can choose the wrong order."], "caution": "Some of these results are doubtful; see the notes after them.", "structure": {"cell": {"a": 6.412, "b": 3.598, "c": 7.571}, "sites": [["Zr", "4c", 0.0304, 0.25, 0.173], ["Fe", "4c", 0.1326, 0.25, 0.5625], ["P", "4c", 0.2699, 0.25, 0.8754]], "relaxed_in": "r²SCAN", "starting_structure": "a calculated one from the Materials Project"}, "values": {"mean_linear_expansion_at_300_K_1e-6_per_K": 8.5, "expansion_by_axis_at_300_K_1e-6_per_K": {"a": 7.6, "b": 14.5, "c": 3.3}, "thermal_pressure_by_axis_at_300_K_MPa_per_K": {"a": 4.4, "b": 5.3, "c": 2.8}, "compliances_at_0_K_per_TPa": {"S11": 4.36, "S22": 5.14, "S33": 5.2, "S12": -1.86, "S13": -0.57, "S23": -1.67}, "mean_linear_expansion_by_temperature_1e-6_per_K": {"100 K": 4.4, "200 K": 7.5, "300 K": 8.5, "400 K": 8.9, "500 K": 9.1, "700 K": 9.2, "1000 K": 9.3, "1300 K": null}, "mean_linear_expansion_from_300_to_1000_K_1e-6_per_K": 9.1, "fully_quasi_harmonic_expansion_at_300_K_1e-6_per_K": 8.8, "mean_gruneisen_parameter_at_300_K": 1.51, "mean_frequency_by_third_of_the_modes_cm-1": {"lowest": 139, "middle": 201, "highest": 341}, "gruneisen_parameter_by_third_of_the_modes": {"lowest": 1.3, "middle": 1.7, "highest": 1.6}, "part_of_mean_expansion_by_third_of_the_modes_1e-6_per_K": {"lowest": 2.6, "middle": 3.3, "highest": 2.7}, "thermal_pressure_at_300_K_MPa_per_K": 3.9, "zero_point_swelling_percent_of_volume": 0.48, "volume_at_300_K_Å3_per_atom": 14.7, "density_at_300_K_g_per_cm3": 6.71, "static_bulk_modulus_GPa": 156, "bulk_modulus_at_0_K_GPa": 153, "bulk_modulus_at_300_K_GPa": 150, "heat_capacity_at_constant_pressure_at_300_K_J_per_K_mol_atoms": 23.0, "specific_heat_at_300_K_J_per_g_K": 0.387, "electrons_part_of_heat_capacity_J_per_K_mol_atoms": 0.3, "calculated_wavevectors": [{"at": "q = (1/2, 0, 0)", "percent_of_zone": 50.0, "modes_as_cm-1_and_gruneisen_parameter": [[91, 1.7], [91, 1.7], [108, 1.4], [108, 1.4], [132, 1.5], [132, 1.5], [151, 1.6], [151, 1.6], [152, 2.1], [152, 2.1], [162, 2.0], [162, 2.0], [165, 1.6], [165, 1.6], [187, 2.13], [187, 2.13], [190, 1.92], [190, 1.92], [208, 1.46], [208, 1.46], [225, 1.95], [225, 1.95], [234, 1.53], [234, 1.53], [294, 1.62], [294, 1.62], [319, 1.84], [319, 1.84], [339, 1.83], [339, 1.83], [351, 1.73], [351, 1.73], [356, 1.37], [356, 1.37], [359, 1.32], [359, 1.32]]}, {"at": "q = (1/2, 1/2, 0)", "percent_of_zone": 50.0, "modes_as_cm-1_and_gruneisen_parameter": [[113, -0.1], [113, -0.1], [113, -0.1], [113, -0.1], [153, 1.2], [153, 1.2], [153, 1.2], [153, 1.2], [171, 1.54], [171, 1.54], [171, 1.54], [171, 1.54], [185, 1.45], [185, 1.45], [185, 1.45], [185, 1.45], [197, 1.86], [197, 1.86], [197, 1.86], [197, 1.86], [216, 1.78], [216, 1.78], [216, 1.78], [216, 1.78], [301, 1.86], [301, 1.86], [301, 1.86], [301, 1.86], [354, 1.34], [354, 1.34], [354, 1.34], [354, 1.34], [380, 1.56], [380, 1.56], [380, 1.56], [380, 1.56]]}]}, "ground_state": {"method": "r²SCAN", "program": "dft", "energy_above_hull_meV_per_atom": 22, "magnetic_order": "antiferromagnetic"}, "notes_on_the_results": {"notes": ["The wavevectors were chosen by the learned potential PET-OMat, which gives 9.0 × 10⁻⁶/K for the mean coefficient at 300 K, on a structure that the potential relaxed and DFT didn't. In our tests such a set typically missed a denser one's mean coefficient by 1%, and one time in ten by 4%, and an axis by three times as much.", "By 1300 K its length along an axis has changed by over 1.7%, beyond which this first-order theory isn't trusted. At face value, and if the crystal stays solid, its mean coefficient is 9.3 × 10⁻⁶/K at 1300 K, which isn't counted as a result.", "Modes with a negative Grüneisen parameter cancel under 1% of what the rest adds to the mean coefficient.", "In DFT the crystal has no imaginary mode at the wavevectors that were calculated for these numbers, near the volume that zero-point motion gives it. The electrons are smeared by 0.25 eV, which can hide an instability that comes from states near the Fermi level. The crystal is stable throughout the zone in the learned potential PET-OMat, on a structure that the potential relaxed and DFT didn't.", "A separate calculation of its harmonic spectrum, by frozen waves, found no imaginary mode at its own wavevectors."]}, "run_times": {"this_property": ["The learned potential PET-OMat, relaxation, and quasi-harmonic phonons in supercells (12-atom unit cell): 80 s on 4 vCPUs (Intel Xeon).", "r²SCAN single point, 94 runs (spin-polarised): from 20 s (12 atoms, 360 k-points) to 3.9 min (24 atoms, 120 k-points) on 16 vCPUs, summing to 83 min.", "Together these used 22 vCPU-hours."]}}